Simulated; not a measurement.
{"formula": "Mg5Ag6Sn", "space_group": "Cmmm", "property": "optical response and colour of a metal", "method": {"name": "r²SCAN", "program": "dft", "known_error": "In our tests on 21 metals, its reflectance near 633 nm missed the measured one by 4 percentage points in the median, but by 19 to 28 in copper, TiN and AuAl₂, and in an earlier test by 38 in VN."}, "notes": ["The spectrum is that of independent particles, without local fields or spin–orbit coupling. The free electrons' damping isn't calculated, but taken as 0.1 eV. The transitions between bands are smeared by 0.1 eV, and their lifetimes, which would smooth peaks and dips, are left out.", "A reflectance is a flat surface's at normal incidence, and the colour is that of its mirror reflection in daylight. They and ε are means over polarisations. The film is free-standing and has that mean ε, and the sunlight is AM1.5G. The sphere is far smaller than the wavelength, and a value for a range is a mean over photon energy. The dip is the lowest clear local minimum from 390 to 750 nm, and its place is only rough.", "r²SCAN puts the filled d bands of Ag too high, so any transitions from them begin too low, in a true metal by some tenths of an eV.", "The lowest plasmon is taken as the first energy at which ε₁ rises through zero with an ε₂ under 2, or under 5 if that zero is sharp. The strongest peak of energy loss can lie far higher. Over 8 eV ε₁ often grazes zero, so the plasmon can be many eV wide, and another zero could have counted. Its energy hasn't been tested against measurement."], "structure": {"cell": {"a": 4.638, "b": 13.946, "c": 6.831}, "sites": [["Mg", "2a", 0, 0, 0], ["Mg", "4i", 0, 0.3313, 0], ["Mg", "4j", 0, 0.3355, 0.5], ["Ag", "4l", 0, 0.5, 0.2305], ["Ag", "8n", 0, 0.171, 0.2469], ["Sn", "2d", 0, 0, 0.5]], "relaxed_in": "r²SCAN", "starting_structure": "a calculated one from the Alexandria database"}, "values": {"unscreened_plasma_energy_of_free_electrons_eV": 6.23, "least_unscreened_plasma_energy_over_polarisations_eV": 5.57, "polarisation_of_plasmon_and_onset": "along a", "lowest_plasmon_eV": 8.85, "interband_onset_eV": null, "reflectance_percent": {"450 nm": 75, "550 nm": 70, "633 nm": 69, "650 nm": 69}, "permittivity_at_633_nm": {"ε1": -14, "ε2": 22}, "dip_in_reflectance": {"wavelength_nm": 580, "reflectance_percent": 68}, "interband_ε2": {"0.5 eV": 80, "0.75 eV": 58, "1 eV": 34, "1.25 eV": 29, "1.5 eV": 26, "2 eV": 21, "3 eV": 8.0, "5 eV": 2.0}, "plasmonic_quality_−ε1/ε2_at_633_nm": 0.65, "colour_CIELAB": {"L*": 87, "a*": 0, "b*": -4, "C*": 4}, "sunlight_absorbed_by_an_opaque_piece_percent": 25, "daylight_through_a_10_nm_film_percent": 18, "width_of_hyperbolic_range_eV": 0.0, "absorption_of_a_small_sphere_in_water_um2_per_um3": {"400 to 700 nm": 11, "700 to 1350 nm": 3.6}, "mean_interband_ε2_from_800_to_2500_nm": 42}, "ground_state": {"method": "r²SCAN", "program": "dft", "energy_above_hull_meV_per_atom": 16, "magnetic_order": "none"}, "notes_on_the_results": {"notes": ["The free electrons' plasma energy is 6.23 eV (6.9 along a, 5.6 along b and 6.2 along c). The plasmon is given for light polarised along a, where the crystal conducts best. With the transitions between bands, the lowest plasmon lies at 8.85 eV, where that polarisation's ε₁ rises through zero and ε₂, with the free electrons' part, is 1.4.", "For light polarised along a, the ε₂ of the transitions between bands is already over 1 at 0.3 eV, the lowest energy that is looked at, so no onset is given. A clear window, in which it stays under 1 just above the plasmon, is looked for only where the plasmon lies under 5 eV.", "At 633 nm, depending on the polarisation, it reflects 65% along a, 72% along b and 71% along c, a contrast of 7 points.", "Between 0.5 and 5 eV, a small sphere of it in water absorbs with its most prominent peak at 4.94 eV, where its cross-section for each volume is 244 μm² per μm³ and ε is −3.3 + 2.0i for the polarisation that absorbs most. The sphere's plasmon needs ε₁ near −3.5 and a small ε₂."]}, "run_times": {"this_property": ["r²SCAN single point with independent-particle optics (12 atoms, 320 k-points, 80-point k-mesh for the optics, 156 bands, k·p interpolation between the k-points): 2.3 min on 4 vCPUs (AMD EPYC)."]}}